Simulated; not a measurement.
{"material": "Ir(001) on IrO₂(110) (rutile structure)", "family": "metal films on metallic oxides", "design": {"metal": "Ir(001)", "substrate": "IrO2(110)"}, "interface": "Ir(001) on IrO₂(110) (rutile structure)", "metal_structure": "fcc", "model": "A clean film on a clean face, at 0 K. It is strained to a common cell with at least six of its atoms to a layer, and never to a smaller one or a multiple of that, even where the two lattices match, so it usually meets the face at many different sites. The work of adhesion is the work to part them, or twice the metal's surface energy if that is less. The contact angle follows from it by the Young–Dupré equation.", "method": "r²SCAN+rVV10 with PAW at 450 eV, in the DFT code. The learned potential PET-MAD searched for the face's reconstruction and the film's placing, and DFT relaxed the lowest that it found, with the ceramic's lower half held and the film's outer layers rigid. There is no dipole correction. Each material's crystal and surface energy, and an insulator's band edges, were calculated once beforehand, and aren't among this design's timed runs.", "check_against_measurements": {"summary": "No measurement of wetting was found for these crystals, so the values are unchecked. On insulating oxides and halides, the same method's changes were 0.73 J/m² off, against 0.84 for predicting none.", "properties": {}}, "known_limit": "There is no Hubbard U, and no spin unless the metal is a magnet, so the oxide's metal ions at the cut face may be poorly described.", "work_of_adhesion_J_per_m2": 2.73, "work_to_part_J_per_m2": 2.73, "work_to_part_before_sides_relax_J_per_m2": 3.49, "work_to_part_by_PET_MAD_J_per_m2": 2.18, "given_back_as_sides_relax_J_per_m2": {"film": 0.37, "ceramic": 0.38}, "contact_angle_degrees": 103, "metal_surface_energy_J_per_m2": 3.55, "ceramic_surface_energy_mean_of_both_faces_J_per_m2": 2.08, "first_layer_above_highest_ceramic_atom_angstrom": 1.61, "first_layer_to_nearest_ceramic_atom": {"Ir–O": {"least_angstrom": 1.93, "mean_angstrom": 2.49, "film_atoms": 11, "film_atoms_near_the_least": 5, "near_means_within_angstrom": 0.35}, "Ir–Ir": {"least_angstrom": 2.48, "mean_angstrom": 3.11, "film_atoms": 11, "film_atoms_near_the_least": 3, "near_means_within_angstrom": 0.35}}, "in_the_top_angstrom_of_a_cell_of_the_bare_face": "1 O", "area_angstrom2": 79.9, "film_principal_strains": [0.0481, -0.0568], "angle_as_laid_between_film_shortest_in_plane_bond_and_face_shortest_repeat_degrees": 24.0, "k_mesh": [4, 2, 1], "crystals": ["IrO₂ is indexed in P42/mnm, with a = 4.473 Å, c = 3.159 Å, as DFT relaxed it. It started from the Crystallography Open Database's entry 2101854, which PET-MAD relaxed first."], "structure_relaxed_by_PET_MAD": {"cell_angstrom": [[0.0, -6.318, 0.0], [12.652, -3.159, 0.0], [0.0, 0.0, 27.455]], "elements": ["O", "O", "O", "O", "O", "O", "O", "O", "O", "O", "O", "O", "Ir", "Ir", "Ir", "Ir", "Ir", "Ir", "Ir", "Ir", "O", "O", "O", "O", "O", "O", "O", "O", "O", "O", "O", "O", "O", "O", "O", "O", "Ir", "Ir", "Ir", "Ir", "Ir", "Ir", "Ir", "Ir", "O", "O", "O", "O", "O", "O", "O", "O", "O", "O", "O", "O", "O", "O", "O", "O", "Ir", "Ir", "Ir", "Ir", "Ir", "Ir", "Ir", "Ir", "O", "O", "O", "O", "Ir", "Ir", "Ir", "Ir", "Ir", "Ir", "Ir", "Ir", "Ir", "Ir", "Ir", "Ir", "Ir", "Ir", "Ir", "Ir", "Ir", "Ir", "Ir", "Ir", "Ir", "Ir", "Ir", "Ir", "Ir", "Ir", "Ir", "Ir", "Ir", "Ir", "Ir", "Ir", "Ir", "Ir", "Ir", "Ir", "Ir", "Ir", "Ir", "Ir", "Ir", "Ir", "Ir", "Ir"], "positions_angstrom": [[3.166, -6.317, 5.5], [3.166, -3.158, 5.5], [9.492, -6.317, 5.5], [9.492, -3.158, 5.5], [1.216, -4.738, 6.649], [1.216, -1.579, 6.649], [7.542, -4.738, 6.649], [7.542, -7.897, 6.649], [5.125, -4.738, 6.635], [5.125, -1.579, 6.635], [11.451, -4.738, 6.635], [11.451, -7.897, 6.635], [6.334, -6.318, 6.73], [6.334, -3.158, 6.73], [0.008, -3.158, 6.73], [0.008, -6.318, 6.73], [3.17, -4.738, 6.664], [3.17, -1.579, 6.664], [9.496, -4.738, 6.664], [9.496, -7.897, 6.664], [3.17, -6.318, 7.898], [3.17, -3.159, 7.898], [9.496, -6.318, 7.898], [9.496, -3.159, 7.898], [6.288, -6.318, 8.64], [6.288, -3.159, 8.64], [12.614, -6.318, 8.64], [12.614, -3.159, 8.64], [4.373, -4.739, 9.856], [4.373, -1.58, 9.856], [10.699, -4.739, 9.856], [10.699, -7.898, 9.856], [1.953, -4.739, 9.856], [1.953, -1.58, 9.856], [8.279, -4.739, 9.856], [8.279, -7.898, 9.856], [3.163, -6.318, 9.856], [3.163, -3.159, 9.856], [9.489, -6.318, 9.856], [9.489, -3.159, 9.856], [6.326, -4.739, 9.856], [6.326, -1.58, 9.856], [0.0, -1.58, 9.856], [0.0, -4.739, 9.856], [6.348, -6.326, 11.081], [6.339, -3.151, 11.083], [0.036, -3.165, 11.084], [0.05, -6.304, 11.103], [3.136, -6.319, 11.816], [3.138, -3.149, 11.813], [9.422, -6.337, 11.815], [9.472, -3.154, 11.826], [1.187, -4.716, 13.189], [1.196, -1.545, 13.093], [7.52, -4.712, 13.062], [7.516, -7.902, 13.18], [5.095, -4.715, 12.971], [5.111, -1.576, 13.101], [11.418, -4.716, 12.911], [11.428, -7.879, 13.074], [6.307, -6.301, 13.108], [6.306, -3.144, 13.185], [12.625, -6.282, 13.108], [12.615, -3.136, 13.157], [3.143, -4.73, 13.033], [3.159, -1.576, 13.052], [9.482, -4.746, 13.019], [9.487, -7.911, 13.077], [3.168, -6.3, 14.287], [3.18, -3.181, 14.299], [9.486, -6.309, 14.262], [9.695, -3.234, 14.41], [2.936, -3.48, 16.218], [1.428, -1.114, 16.257], [0.563, -4.855, 16.23], [6.135, -5.903, 15.434], [6.231, -3.53, 15.668], [3.85, -6.152, 16.143], [9.906, -6.209, 16.194], [8.785, -3.636, 16.243], [7.584, -7.603, 16.34], [12.355, -5.943, 15.413], [11.454, -9.846, 15.763], [2.351, -5.359, 18.132], [1.234, -2.91, 18.14], [-0.008, -0.144, 18.185], [5.766, -6.781, 18.135], [4.684, -4.221, 18.019], [3.463, -1.597, 18.077], [9.29, -8.193, 18.173], [8.086, -5.609, 18.088], [6.964, -3.081, 18.147], [11.532, -7.026, 18.154], [10.418, -4.513, 18.149], [2.923, -3.494, 20.038], [1.772, -0.91, 20.038], [0.622, -4.643, 20.038], [6.373, -4.93, 20.038], [5.223, -2.346, 20.038], [4.073, -6.079, 20.038], [9.824, -6.366, 20.038], [8.674, -3.782, 20.038], [7.523, -7.515, 20.038], [12.124, -5.217, 20.038], [10.974, -8.951, 20.038], [2.348, -5.361, 21.955], [1.197, -2.776, 21.955], [0.047, -0.192, 21.955], [5.798, -6.797, 21.955], [4.648, -4.212, 21.955], [3.498, -1.628, 21.955], [9.249, -8.233, 21.955], [8.098, -5.648, 21.955], [6.948, -3.063, 21.955], [11.549, -7.084, 21.955], [10.399, -4.499, 21.955]]}, "structure_relaxed_by_DFT": {"cell_angstrom": [[0.0, -6.318, 0.0], [12.652, -3.159, 0.0], [0.0, 0.0, 27.455]], "elements": ["O", "O", "O", "O", "O", "O", "O", "O", "O", "O", "O", "O", "Ir", "Ir", "Ir", "Ir", "Ir", "Ir", "Ir", "Ir", "O", "O", "O", "O", "O", "O", "O", "O", "O", "O", "O", "O", "O", "O", "O", "O", "Ir", "Ir", "Ir", "Ir", "Ir", "Ir", "Ir", "Ir", "O", "O", "O", "O", "O", "O", "O", "O", "O", "O", "O", "O", "O", "O", "O", "O", "Ir", "Ir", "Ir", "Ir", "Ir", "Ir", "Ir", "Ir", "O", "O", "O", "O", "Ir", "Ir", "Ir", "Ir", "Ir", "Ir", "Ir", "Ir", "Ir", "Ir", "Ir", "Ir", "Ir", "Ir", "Ir", "Ir", "Ir", "Ir", "Ir", "Ir", "Ir", "Ir", "Ir", "Ir", "Ir", "Ir", "Ir", "Ir", "Ir", "Ir", "Ir", "Ir", "Ir", "Ir", "Ir", "Ir", "Ir", "Ir", "Ir", "Ir", "Ir", "Ir", "Ir", "Ir"], "positions_angstrom": [[3.166, -6.317, 5.5], [3.166, -3.158, 5.5], [9.492, -6.317, 5.5], [9.492, -3.158, 5.5], [1.216, -4.738, 6.649], [1.216, -1.579, 6.649], [7.542, -4.738, 6.649], [7.542, -7.897, 6.649], [5.125, -4.738, 6.635], [5.125, -1.579, 6.635], [11.451, -4.738, 6.635], [11.451, -7.897, 6.635], [6.334, -6.318, 6.73], [6.334, -3.158, 6.73], [0.008, -3.158, 6.73], [0.008, -6.318, 6.73], [3.17, -4.738, 6.664], [3.17, -1.579, 6.664], [9.496, -4.738, 6.664], [9.496, -7.897, 6.664], [3.17, -6.318, 7.898], [3.17, -3.159, 7.898], [9.496, -6.318, 7.898], [9.496, -3.159, 7.898], [6.288, -6.318, 8.64], [6.288, -3.159, 8.64], [12.614, -6.318, 8.64], [12.614, -3.159, 8.64], [4.373, -4.739, 9.856], [4.373, -1.58, 9.856], [10.699, -4.739, 9.856], [10.699, -7.898, 9.856], [1.953, -4.739, 9.856], [1.953, -1.58, 9.856], [8.279, -4.739, 9.856], [8.279, -7.898, 9.856], [3.163, -6.318, 9.856], [3.163, -3.159, 9.856], [9.489, -6.318, 9.856], [9.489, -3.159, 9.856], [6.326, -4.739, 9.856], [6.326, -1.58, 9.856], [0.0, -1.58, 9.856], [0.0, -4.739, 9.856], [6.338, -6.324, 11.093], [6.374, -3.14, 11.088], [0.04, -3.16, 11.075], [0.065, -6.307, 11.103], [3.133, -6.326, 11.791], [3.135, -3.152, 11.785], [9.417, -6.347, 11.783], [9.455, -3.157, 11.799], [1.205, -4.709, 13.19], [1.216, -1.564, 13.092], [7.539, -4.699, 13.082], [7.538, -7.888, 13.24], [5.109, -4.724, 12.938], [5.117, -1.535, 13.098], [11.439, -4.732, 12.878], [11.442, -7.871, 13.021], [6.327, -6.273, 13.183], [6.31, -3.139, 13.149], [12.641, -6.29, 13.146], [12.63, -3.14, 13.15], [3.16, -4.742, 12.967], [3.173, -1.574, 12.989], [9.496, -4.749, 12.955], [9.496, -7.913, 13.009], [3.211, -6.317, 14.201], [3.228, -3.189, 14.168], [9.55, -6.33, 14.15], [9.666, -3.236, 14.285], [2.996, -3.576, 16.061], [1.661, -1.111, 16.107], [0.572, -4.97, 16.015], [6.431, -5.505, 15.682], [5.633, -3.061, 15.617], [4.006, -6.164, 16.016], [9.82, -6.4, 16.056], [8.666, -3.87, 16.039], [7.519, -7.752, 16.088], [12.352, -5.838, 15.566], [11.314, -9.739, 15.644], [2.358, -5.474, 17.904], [1.214, -2.998, 17.86], [0.011, -0.274, 17.932], [5.78, -6.935, 17.877], [4.673, -4.374, 17.887], [3.477, -1.708, 17.882], [9.279, -8.338, 17.893], [8.074, -5.731, 17.865], [6.942, -3.186, 17.908], [11.533, -7.173, 17.898], [10.407, -4.618, 17.913], [2.922, -3.616, 19.81], [1.772, -1.031, 19.81], [0.622, -4.764, 19.81], [6.373, -5.052, 19.81], [5.222, -2.467, 19.81], [4.072, -6.2, 19.81], [9.823, -6.488, 19.81], [8.673, -3.903, 19.81], [7.523, -7.636, 19.81], [12.124, -5.339, 19.81], [10.973, -9.072, 19.81], [2.347, -5.482, 21.727], [1.197, -2.898, 21.727], [0.047, -0.313, 21.727], [5.798, -6.918, 21.727], [4.647, -4.334, 21.727], [3.497, -1.749, 21.727], [9.248, -8.354, 21.727], [8.098, -5.77, 21.727], [6.948, -3.185, 21.727], [11.548, -7.205, 21.727], [10.398, -4.621, 21.727]]}, "run_times": ["search of a film's placings with PET-MAD (116 atoms): 105 s on 16 vCPUs (Intel Xeon).", "r²SCAN+rVV10 relaxation of a slab, 5 runs (44 to 116 atoms): 34 to 1,606 s each on 16 vCPUs (AMD EPYC, Intel Xeon)."]}